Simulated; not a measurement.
{"formula": "CaCoPt2Si2", "space_group": "Cmmm", "property": "Bader charges", "method": {"name": "r²SCAN, with Bader's analysis of the density", "program": "our DFT code", "known_error": "In our tests on over 100 crystals, our DFT code's and VASP's mean charges of an element differed by 0.01 e in the median, and by about 0.3 e at most, in perchlorates, where our DFT code's match a calculation with all the electrons."}, "notes": ["A Bader charge is not an oxidation state: in a salt it's usually smaller, and in an alloy it also counts how the atoms share the space.", "Our own script averages the atoms' charges, and gives any maximum of the density on a bond between two like atoms of a non-metal or metalloid to those atoms.", "Electrons between the atoms, as in an electride, count as an atom's unless the density has a maximum there.", "The values leave out spin–orbit coupling.", "The remaining notes are on the crystal's structure and ground state.", "r²SCAN puts the magnetic metals Cr, Fe and Co too low in energy beside many of their compounds, so one that has been made can seem unstable, most of all where that element is among its competing phases."], "structure": {"cell": {"a": 5.554, "b": 9.104, "c": 3.689}, "sites": [["Ca", "2a", 0, 0, 0], ["Co", "2c", 0.5, 0, 0.5], ["Pt", "4f", 0.25, 0.25, 0.5], ["Si", "4i", 0, 0.3559, 0]], "relaxed_in": "r²SCAN", "starting_structure": "a calculated one, made by putting other elements into a structure from the Materials Project or the Crystallography Open Database and relaxing it with the learned potential PET-OMat"}, "values": {"mean_charges_e": {"Ca": 1.44, "Co": -0.42, "Pt": -1.18, "Si": 0.67}, "mean_basin_volumes_Å3": {"Ca": 12.7, "Co": 13.1, "Pt": 22.1, "Si": 11.6}}, "ground_state": {"method": "r²SCAN", "program": "our DFT code", "energy_above_hull_meV_per_atom": 53, "magnetic_order": "none"}, "run_times": {"this_property": ["Our DFT code, r²SCAN single point with Bader charges (6 atoms, 960 k-points): 36 s on 4 vCPUs (AMD EPYC)."]}}